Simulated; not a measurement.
{"formula": "HfVSi", "space_group": "Pnma", "property": "relaxed structure and formation energy", "method": {"name": "r²SCAN", "program": "dft", "known_error": "On alloys and other crystals with few anions or none in our tests, it missed measured formation enthalpies by 0.05 eV per atom and volumes by 1.5% on average. Its competing phases and elements may have used any of our builds. Put on one zero, their energies agreed within 0.13 meV per atom in nine of ten, but about one magnetic run in fifty ended in another state."}, "notes": ["A learned potential took the relaxation's first steps, and DFT finished it. No distortion of lower symmetry was looked for, except any that an order of spins or orbitals brings, so the crystal may be unstable against one.", "The values with spin–orbit coupling rest on a further run, with no atom moved. All the others leave it out.", "The hull is built from a list of measured and predicted phases of these elements, in the same method. Most of those were relaxed by a learned potential and then loosely by DFT, which in a few left the potential's cell as it was.", "In our tests the cohesive energies of 22 transition metals missed by 0.4 eV per atom on average, and a compound carries its elements' errors in proportion.", "The states at the Fermi level are averaged over about 0.1 eV.", "The formation energy is relative to hcp Hf, bcc V and diamond Si.", "This is the lowest state found from 14 collinear starts."], "structure": {"cell": {"a": 6.741, "b": 3.506, "c": 8.035}, "sites": [["Hf", "4c", 0.0474, 0.25, 0.1669], ["V", "4c", 0.1234, 0.25, 0.5572], ["Si", "4c", 0.2561, 0.25, 0.8628]], "relaxed_in": "r²SCAN", "before_relaxation": {"source": "a calculated one from the Alexandria database", "space_group": "Pnma", "cell": {"a": 6.766, "b": 3.524, "c": 8.062}, "sites": [["Hf", "4c", 0.0475, 0.25, 0.1668], ["V", "4c", 0.1238, 0.25, 0.5573], ["Si", "4c", 0.2559, 0.25, 0.8627]]}}, "values": {"formation_energy_eV_per_atom": -0.762, "energy_above_hull_meV_per_atom": 22, "cohesive_energy_eV_per_atom": 6.0, "band_gap_eV": 0.0, "states_at_fermi_level_per_eV_per_atom": 0.58, "unenhanced_sommerfeld_coefficient_mJ_per_K2_per_mol_of_atoms": 1.37, "density_g_per_cm3": 9.01, "volume_Å3_per_atom": 15.83, "magnetic_order": "none", "formation_energy_with_spin_orbit_eV_per_atom": -0.763, "band_gap_with_spin_orbit_eV": 0.0, "states_at_fermi_level_with_spin_orbit_per_eV_per_atom": 0.59, "dimensions_of_bonding": 3, "is_polar": false, "nearest_neighbours_Å": {"V–Si": 2.48, "Hf–Si": 2.7}, "neighbours": {"Hf": "5 Si (4 at 2.70 and 1 at 2.82 Å), 6 V at 2.96 to 3.38 Å and 4 Hf (2 at 3.27 and 2 at 3.51 Å)", "V": "4 Si (2 at 2.48, 1 at 2.56 and 1 at 2.61 Å), 2 V at 2.59 Å and 6 Hf at 2.96 to 3.38 Å", "Si": "4 V (2 at 2.48, 1 at 2.56 and 1 at 2.61 Å) and 5 Hf (4 at 2.70 and 1 at 2.82 Å)"}, "shortest_distances_of_other_pairs_Å": {"Si–Si": 3.51}, "lowest_mixture_of_other_formulas": [{"formula": "Hf2Si", "space_group": "I4/mcm", "share_of_atoms": 0.417, "formation_energy_eV_per_atom": -0.789, "structure_is_from": "the Materials Project"}, {"formula": "V3Si", "space_group": "Pm-3n", "share_of_atoms": 0.333, "formation_energy_eV_per_atom": -0.509, "structure_is_from": "the Materials Project"}, {"formula": "Hf2V3Si4", "space_group": "P2_1/c", "share_of_atoms": 0.25, "formation_energy_eV_per_atom": -0.801, "structure_is_from": "Alexandria"}], "energy_above_that_mixture_meV_per_atom": -63}, "notes_on_the_results": {"notes": ["The crystal lies 22 meV per atom above another structure of this formula, one from the Materials Project in space group P4/nmm. That structure has a formation energy of −0.784 eV per atom and 15.8 Å³ per atom, and is listed with 6 atoms in its primitive cell. On its own mesh of k-points, that structure's gap is zero in r²SCAN. The Materials Project or the COD lists a sample in that space group.", "The relaxed crystal is itself among the listed phases, one built by analogy with a form of HfCrSi."]}, "run_times": {"relaxation_and_ground_state": ["The learned potential PET-OMat, first guess at the structure, which DFT may not use (12 atoms): 8 s on 4 vCPUs (AMD EPYC).", "r²SCAN single point, 12 runs (12 atoms): from 14 s (180 k-points, light settings) to 52 s (168 k-points, spin-polarised, light settings) on 4 vCPUs (Intel Xeon), summing to 4.7 min.", "r²SCAN single point, 10 runs (spin-polarised): from 7 s (12 atoms, 168 k-points, light settings) to 66 s (12 atoms, 420 k-points) on 16 vCPUs, summing to 6.3 min.", "r²SCAN relaxation (12 atoms, 192 k-points, 5 steps): 15 s on 16 vCPUs (Intel Xeon).", "r²SCAN single point with band energies (12 atoms, 240 k-points, bands at 226 k-points): 16 s on 16 vCPUs (Intel Xeon).", "r²SCAN single point with density of states (12 atoms, 108 k-points, 864-point k-mesh for the density of states): 10 s on 16 vCPUs (AMD EPYC).", "r²SCAN+SOC single point with density of states (12 atoms, 108 k-points, 864-point k-mesh for the density of states): 36 s on 16 vCPUs (AMD EPYC).", "Together these used 2.4 vCPU-hours."]}}